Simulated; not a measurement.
{"formula": "YMg", "space_group": "Pm-3m", "property": "relaxed structure and ground state", "method": {"name": "r²SCAN", "program": "VASP 6.6.1", "in_general": "The crystal is relaxed with density functional theory in VASP, a plane-wave PAW code, using r²SCAN, a meta-GGA functional, with spin. DFT starts from a learned potential's guess (PET-MAD or PET-OMat) where that lies near the starting structure, and from the starting structure too where the guess goes far. A few collinear magnetic orders are tried wherever a moment survives, and the relaxation keeps the starting symmetry unless such an order lowers it. All this is at 0 K, for perfectly ordered crystals, without zero-point energy, spin–orbit coupling, a Hubbard U or long-range dispersion forces. VASP gives the energies, forces and stresses, and our own optimiser moves the atoms and the cell, with the stress corrected for the finite cutoff."}, "structure": {"cell": {"a": 3.813}, "sites": [["Y", "1a", 0, 0, 0], ["Mg", "1b", 0.5, 0.5, 0.5]], "relaxed_in": "r²SCAN", "starting_structure": "a measured one from the Crystallography Open Database", "before_relaxation": {"space_group": "Pm-3m", "cell": {"a": 3.797}, "sites": [["Y", "1a", 0, 0, 0], ["Mg", "1b", 0.5, 0.5, 0.5]]}}, "values": {"volume_Å3_per_atom": 27.72, "density_g_per_cm3": 3.39, "formation_energy_eV_per_atom": -0.116, "cohesive_energy_eV_per_atom": 3.04, "band_gap_eV": 0.0, "magnetic_order": "none"}, "measured": ["Measured at an unlisted temperature: a = 3.797 Å (Zanicchi et al., Journal of the Less-Common Metals 142, L31, 1988; COD 1539461). The relaxed volume is 1.3% larger."], "notes_on_the_results": {"notes": ["Relaxed YMg: space group Pm-3m, 2 atoms in the primitive cell, 27.72 Å³ per atom, 3.39 g/cm³", "Neighbours: Y has 8 Mg at 3.30 Å and 6 Y at 3.81 Å. Mg has 8 Y at 3.30 Å [cube]. The shortest Mg–Mg distance is 3.81 Å.", "Formation energy: −0.116 eV per atom, from hcp Y (space group P6_3/mmc, ferromagnetic in r²SCAN, unlike the real metal; the moments lower it by about 40 meV per atom) and hcp Mg (space group P6_3/mmc).", "Magnetism: no moments. No lower state came from starting with parallel spins.", "Band gap (r²SCAN): none, so it is a metal. The density of states at the Fermi level, averaged over about 0.1 eV, is 1.23 per eV per atom."]}, "run_times": {"this_calculation": ["VASP, r²SCAN single point, 3 runs (2 atoms, light settings): from 16 s (686 k-points) to 38 s (686 k-points, spin-polarised) on 4 vCPUs, summing to 78 s.", "The learned potential PET-OMat, finite-difference Hessian to precondition DFT's relaxation, 2 runs (2 atoms): 4 s each on 4 vCPUs (AMD EPYC).", "VASP, r²SCAN relaxation, 2 runs (2 atoms, 3 steps): 80 s (2,048 k-points) and 93 s (864 k-points) on 4 vCPUs.", "VASP, r²SCAN single point with band energies (2 atoms, 864 k-points, bands at 85 k-points): 50 s on 4 vCPUs (AMD EPYC).", "Together these used 21 vCPU-minutes."]}}